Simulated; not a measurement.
{"property": "migration barrier of a dopant or an impurity", "host": "HfO2", "host_structure": "monoclinic", "guest": "Li", "defect": "interstitial Li", "charge": 1, "unpaired_electrons": 0, "choice_of_charge": "Only this charge was tried. It needn't be the stable one at a given Fermi level.", "definition": "The highest point of the lowest path that was found on which the guest can travel without end in at least one direction, counted from the defect's lowest form (a form is a relaxed local minimum), at a fixed charge and spin. As for diffusion in equilibrium, the path needn't pass through that form, though a guest that starts there has to get out of it first. The guest may take a host atom's site while that atom stays beside it (within 3.3 Å for the lowest form, unless the path has a lower one, and about 4.7 Å on the way, or 0.3 Å more in the larger cell). It leaves out the energy to form the defect, and any trapping at others.", "method": "Plane-wave PAW DFT in our DFT code, on the host's r²SCAN lattice, with the supercell fixed and all atoms free. Forms were relaxed from many starts and joined by climbing-image elastic bands, in r²SCAN at 420 eV, in 96 sites with one mean-value k-point. The search then went on from its low forms and hops in 240 sites with the Γ point. In all it took 73 relaxations and 35 bands in r²SCAN. r²SCAN's barrier is from single points on the deciding structures, at 520 eV with one mean-value k-point. HSE06's adds to each of those the change from r²SCAN to HSE06 in the 96-site cell, where both relaxed the forms and the bands. HSE06 had no search of its own. The barrier has no spin polarisation. Single points at 420 eV, with the searches' k-points, then tested the lowest form and the highest saddle against r²SCAN's triplet and, if that lay under 2.5 eV above, against a start with opposite spins. Warnings about magnetism can come from those. A charged cell has a uniform background, and no correction, which would nearly cancel in a barrier. There is no zero-point, thermal, spin–orbit or added dispersion term.", "known_errors": "Against measured barriers of interstitials, r²SCAN missed 13 in covalent semiconductors, mostly silicon, by 0.11 eV on average (at worst 0.75 too low); 5 of H, Li and He in TiO₂, SnO₂ and In₂O₃ by 0.42 eV on average (at worst 1.15 too low); and 10 loosely measured ones, most in nitrides, by 0.43 eV on average (at worst 1.15 too low). HSE06 did about as well. None was of a halogen or in HfO₂, ZrO₂ or Al₂O₃, and a measured barrier can include trapping or be along a harder direction. The search can miss a lower form or path. A second one, with other random starts and twice the effort, moved 3 of 97 barriers by over 0.1 eV. VASP, on the same structures, came within 0.02 eV of 18 r²SCAN barriers of closed-shell defects in hosts with a gap, on average, and 0.11 at worst.", "migration_barrier_eV": {"r2SCAN": 1.21, "HSE06": 1.2}, "r2SCAN_barrier_is_for_travel": "within the (1 0 0) plane", "directions": {"about": "These are r²SCAN's as relaxed, and those by extent count from form A. Directions and planes are in the conventional cell, and stand for their equivalents, which together may span more dimensions than one path does. All but the lowest had a lighter search, and so are upper bounds.", "r2SCAN_barriers_by_extent_of_travel_eV": {"within the (1 0 0) plane": 1.21, "in all three dimensions": 2.63}}, "path": {"about": "Structures and energies here are r²SCAN's as relaxed, before the final single points, and energies count from form A. A letter stands for all of a form's copies by symmetry, and a hop may be taken either way. Up to five of the lowest forms are listed, with those on the path. Other atoms than those named may lie well off their sites.", "forms": {"A": {"r2SCAN_energy_eV": 0.0, "is": "Li between the sites. Nearest to the guest are 5 O at 1.80 to 2.17 Å."}, "B": {"r2SCAN_energy_eV": 2.03, "is": "Li between the sites, with a displaced Hf atom 2.6 Å from it. Nearest to the guest are 3 O at 1.76 to 1.94 Å and 1 O at 2.19 Å."}, "C": {"r2SCAN_energy_eV": 2.42, "is": "Li between the sites. Nearest to the guest are 5 O at 1.81 to 2.15 Å."}}, "hops": [{"hop": 1, "between": ["A", "A"], "largest_moves": "Li by 3.6 Å", "r2SCAN_energies_along_it_eV": [0.0, 0.04, 0.05, 0.76, 1.21, 1.13, 0.77, 0.09, 0.04, 0.0], "is_the_highest": true}], "a_sequence_of_hops_that_repeats": [1], "at_the_highest_saddle": "Nearest to the guest are 3 O at 1.67 to 1.75 Å and 1 O at 1.97 Å."}, "r2SCAN_as_relaxed_by_sites_in_the_supercell_eV": {"96": 1.24, "240": 1.21, "96, for the larger cell's form and saddle": 1.24}, "structures": {"about": "The cells are the host's r²SCAN ones. The atoms are those within 4.5 Å of the guest, in Å from it, as r²SCAN relaxed them. The saddle needn't lie beside the lowest form.", "space_group": "P2_1/c (14)", "conventional_cell_ang": [[5.114, 0.0, 0.0], [0.0, 5.182, 0.0], [-0.871, 0.0, 5.223]], "supercell_ang": [[-3.373, 10.363, -10.446], [3.373, 10.363, 10.446], [14.471, 0.0, 5.223]], "lowest_form": ["Li 0.00 0.00 0.00", "O -0.93 -1.43 0.58", "O -0.36 1.07 1.49", "O 1.81 -0.92 -0.36", "O -0.44 -0.56 -1.99", "O 0.08 1.90 -1.03", "Hf 1.38 0.54 -1.92", "Hf -2.22 0.05 1.35", "Hf 0.82 -2.58 0.86", "O 1.45 -1.07 2.24", "O 2.42 1.54 -0.18", "Hf 0.84 2.67 0.83", "Hf -1.66 -2.11 -1.34", "O -2.73 1.51 -0.12", "Hf 3.04 0.07 1.27", "O 0.06 -3.18 -1.05", "O -3.24 -0.99 -0.34", "Hf 0.37 0.47 3.45", "O 1.93 1.61 2.45", "O -1.38 -0.58 3.20", "Hf -1.63 3.06 -1.33", "O -0.90 3.70 0.57", "O -2.28 1.60 -2.74", "O 0.53 1.16 -3.71", "O 2.35 -1.05 -3.00", "Hf -1.21 0.06 -3.93", "O -2.77 -1.06 -2.96", "Hf 3.46 -2.09 -1.34", "Hf -3.87 0.49 -1.77", "O -3.18 1.60 2.49", "O 2.38 -3.63 -0.14", "O -0.37 -4.05 1.55", "O 2.89 1.65 -2.82", "O 4.17 -1.46 0.55", "O -3.71 -1.08 2.28"], "highest_saddle": ["Li 0.00 0.00 0.00", "O 0.73 0.58 1.39", "O -1.67 0.22 -0.29", "O 1.15 -0.37 -1.26", "O 0.14 -1.93 0.39", "Hf -0.60 -1.54 -1.65", "Hf 2.02 -1.04 0.71", "Hf -1.11 1.76 1.22", "O -2.09 0.10 2.33", "O -1.23 0.03 -2.92", "O 0.57 2.23 -2.18", "O 0.14 3.15 0.43", "Hf 2.32 1.18 -1.94", "O -2.13 -2.51 -0.57", "Hf -3.23 -0.95 0.67", "O 3.46 0.14 -0.30", "O -2.18 2.70 -0.49", "Hf -2.80 1.20 -1.94", "O 0.60 -2.98 -2.23", "Hf 1.45 1.19 3.29", "O 3.03 0.05 2.31", "O -0.29 2.30 3.04", "Hf -0.99 -3.54 1.10", "O 2.96 -2.53 -0.51", "O 2.96 2.65 -0.52", "O 0.28 -0.31 3.99", "O -2.57 -2.42 2.07", "Hf -0.58 3.78 -1.49", "O 2.56 -2.46 2.10", "O -3.95 -0.33 -1.23", "O -0.26 -2.90 3.00", "O 1.59 0.55 -3.85", "Hf -1.44 -1.40 3.72", "O 2.53 2.73 2.09", "O -2.63 2.79 2.14", "O -1.71 -2.49 -3.19", "Hf -0.14 1.61 -4.11", "O -1.72 2.73 -3.12"]}, "warnings_in_any_run_including_those_set_aside": {"cutoff_below_recommended": "The cutoff of 420 eV is below the recommended 500 eV.", "changed_orbitals": "An atom's p, d or f electrons moved to other orbitals or atoms between two SCF runs.", "neb_end_point": "The last end point is at least 2.340 eV higher than another geometry on the same side of the energy maximum, so the barrier from this end point is underestimated.", "lost_moment": "An atom or the cell lost its initial magnetic moment."}, "run_times": ["a first look at one charge, with several r²SCAN relaxations side by side, in our DFT code (97 atoms): 421 s on 16 vCPUs (AMD EPYC).", "a stretch of the search, which is many r²SCAN relaxations and elastic bands, in our DFT code, 3 runs (97 to 241 atoms): 319 to 6,359 s each on 16 vCPUs (AMD EPYC).", "r²SCAN single point, in our DFT code, 2 runs (97 atoms): 42 to 45 s each on 16 vCPUs (AMD EPYC).", "r²SCAN single point, at the higher cutoff and on the finer mesh, in our DFT code, 2 runs (241 atoms): 110 to 126 s each on 16 vCPUs (AMD EPYC).", "relaxations in r²SCAN and then in HSE06, in our DFT code (97 atoms): 175 s on 16 vCPUs (AMD EPYC).", "elastic bands in r²SCAN and then in HSE06, with their ends' relaxations, in our DFT code (97 atoms): 796 s on 16 vCPUs (AMD EPYC).", "HSE06 single point, in our DFT code (97 atoms): 164 s on 16 vCPUs (AMD EPYC).", "r²SCAN single points that test a closed shell against spin-polarised states, in our DFT code, 3 runs (97 to 241 atoms): 92 to 346 s each on 16 vCPUs (AMD EPYC)."]}